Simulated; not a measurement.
{"formula": "MgIrGa", "space_group": "I2_12_12_1", "property": "Mössbauer parameters", "of": {"nucleus": "193Ir"}, "method": {"name": "r²SCAN", "program": "dft", "known_error": "These runs use's own PAW data, which differ from the ground state's."}, "notes": ["Spin–orbit coupling is left out, which can move the gradients at and beside Ir. In our tests it moved some heavy elements' by next to nothing, and Bi's in Bi₂Se₃ by over half."], "structure": {"cell": {"a": 5.092, "b": 5.59, "c": 6.72}, "sites": [["Mg", "4c", 0, 0.25, 0.109], ["Ir", "4a", 0.5313, 0, 0.25], ["Ga", "4b", 0.25, 0.773, 0]], "relaxed_in": "r²SCAN", "starting_structure": "a calculated one from the Alexandria database"}, "values": {"sites": {"Ir": {"isomer_shift_mm_per_s": -0.27, "quadrupole_splitting_mm_per_s": -4.63, "Vzz_1e21_V_per_m2": -30.0, "asymmetry": 0.07, "Vzz_axis": "along b (towards a neighbouring Ir)"}}}, "ground_state": {"method": "r²SCAN", "program": "dft", "energy_above_hull_meV_per_atom": null, "magnetic_order": "none"}, "notes_on_the_results": {"notes": ["The parameters are for atoms at rest. Velocities are for the γ ray of 73 keV. The splitting has the sign of eQVzz, for the ground level's tabulated quadrupole moment Q of +751 mb (Stone, IAEA, INDC(NDS)-0833, 2021).", "By Löwdin's projections in the DFT code, Ir's d orbitals hold 8.36 electrons, and dxy + dx²−y² − (dxz + dyz)/2 − dz² is +0.08, with z along the axis of Vzz. These counts move charge from anions to cations, so they compare only between sites with like neighbours, and to about 0.03 electron. A positive imbalance makes Vzz more positive, but uneven p orbitals, which aren't counted, often outweigh it.", "The isomer shift is against Ir metal, from the density at the nucleus by a straight line that is fitted to the measured shifts of 7 sites. So few sites make the known error itself unsure, and five of them are complex ions, which we calculated in salts of our own choice.", "The remaining notes are on the crystal's structure and ground state.", "We don't give the energy above the hull, which is in doubt."]}, "run_times": {"this_property": ["r²SCAN single point with electric field gradients (6 atoms, 16×16×16 k-mesh): 2.5 min on 4 vCPUs (Intel Xeon).", "r²SCAN single point with electric field gradients on a coarser k-mesh as a check (6 atoms, 13×13×13 k-mesh): 95 s on 4 vCPUs (Intel Xeon).", "r²SCAN single point (6 atoms, 10×10×10 k-mesh): 31 s on 4 vCPUs (AMD EPYC).", "Together these used 18 vCPU-minutes."]}}